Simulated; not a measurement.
{"formula": "Co(OH)2", "space_group": "C2/m", "property": "magnetic ground state among collinear orders", "method": {"name": "r²SCAN+U+rVV10 (U = 2.3 eV on Co)", "program": "dft", "known_error": "On oxides and halides with a U in our tests, it told rightly whether a magnet has a net moment or is an antiferromagnet in 158 of 184, missed measured ordered moments by 0.3 μB on average, and gave an order to 10 of 11 that really have none. Its competing phases and elements may have used any of our builds. Put on one zero, their energies agreed within 0.13 meV per atom in nine of ten, but about one magnetic run in fifty ended in another state."}, "notes": ["The moments are spins alone, and a site's is that within a sphere whose radius is about 0.4 of its atom's shortest bond.", "In our tests on oxides, the gap in r²SCAN with a U missed measured ones by 0.5 eV on average, and was about as often too wide as too narrow."], "caution": "Some of these results are doubtful; see the notes after them.", "structure": {"cell": {"a": 5.472, "b": 3.15, "c": 5.116, "beta": 112.54}, "sites": [["Co", "2a", 0, 0, 0], ["O", "4i", 0.259, 0, 0.7773], ["H", "4i", 0.1918, 0, 0.5736]], "relaxed_in": "r²SCAN+U+rVV10 (U = 2.3 eV on Co)", "starting_structure": "a calculated one from the Materials Project"}, "values": {"magnetic_order": "antiferromagnetic", "kind_of_order_is_decided_in_this_method": true, "net_moment_μB_per_formula_unit": 0.0, "site_moments_μB": {"Co": [2.63, -2.63], "O": [0.05, -0.05]}, "list_of_orders": [{"order": "the ground state's order (spins opposed in none of the Co–Co pairs at 3.15 Å and all at 5.04 Å)", "energy_meV_per_magnetic_atom": -0.9}, {"order": "spins opposed in 2/3 of the Co–Co pairs at 3.15 Å and none at 5.04 Å", "energy_meV_per_magnetic_atom": 0.0}, {"order": "parallel spins", "energy_meV_per_magnetic_atom": 0}, {"order": "spins opposed in 1/3 of the Co–Co pairs at 3.15 Å and 3/4 at 5.04 Å", "energy_meV_per_magnetic_atom": 1.2}]}, "ground_state": {"method": "r²SCAN+U+rVV10", "program": "dft", "energy_above_hull_meV_per_atom": 12}, "notes_on_the_results": {"notes": ["By their coarse meshes of k-points, the list's energies can be several meV off.", "The crystal lies 12 meV per atom above another structure of this formula, in space group C2/m too but with its atoms arranged differently.", "Spins are parallel out to 3.15 Å, and opposed in all of the Co–Co pairs at 5.04 Å and in all at 5.12 Å. The spins form alternating (001) layers, 4.7 Å apart.", "This is the lowest state found from nine collinear starts. The list's distances and energies, per Co, are from rougher runs with fewer k-points, on the structure relaxed from parallel spins. With the full k-points, and relaxed only where that promised a gain, this state lies 0.9 meV per Co below parallel spins. Relaxing this order promised next to no gain, so its structure is the one to which the parallel start relaxed. The list leaves out further states, from +1.3 up.", "The electrons with a U may settle in several states, and this is the lowest that a search found in this cell."]}}